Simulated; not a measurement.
{"formula": "Tl3TiF6", "space_group": "Immm", "property": "phonon spectrum", "method": {"name": "harmonic phonons by finite displacements in r²SCAN+U", "program": "Our DFT code for the forces and phonopy 4.13 for the dynamical matrices, with our own scripts for the force constants, their interpolation and the sums", "known_error": "In our tests of r²SCAN, 11 of 136 crystals with a measured structure had an imaginary mode, and in 7 crystals whose lowest mode was at 20i to 73i cm⁻¹, VASP's lay within 9 cm⁻¹ of it. Those tests had phonopy's usual interpolation, and not this one, which hasn't been tested against measurement. It's least sure for the softest sound waves, which it can make too stiff or too soft, above all in layers, chains or molecules."}, "notes": ["The force constants are from frozen waves at 5 distinct wavevectors, on a superlattice that is at least 11 Å across.", "The LO–TO splitting is from Born charges and ε∞ found by perturbation theory in our DFT code with PBEsol+U, on the crystal as relaxed in PBEsol+U, with a U of 4 eV on Ti, so the longitudinal modes and the highest frequency are less sure than the rest.", "The optical frequencies at Γ are without the shift of the longitudinal modes.", "The zone's boundary is listed only where a wave doubles the cell.", "A negative frequency is an imaginary one.", "Wavevectors q are in the reciprocal axes of the conventional cell.", "The vibrations are calculated without spin–orbit coupling, which can shift them with such heavy atoms.", "The remaining notes are on the crystal's structure and ground state.", "In our tests on five chlorides and bromides, the gap in r²SCAN with a U was up to 1.5 eV too narrow. We have tested no fluoride, whose gap may be several eV too narrow.", "With spin–orbit coupling a gap in r²SCAN+U is usually too narrow, so it needn't be nearer the real one than the gap without.", "r²SCAN+U can choose the wrong magnetic order, or give one to a crystal that really has none.", "A U can give moments to a compound with one d electron that really has none, as it does the metal SrVO₃, and VO₂, whose ions really pair.", "With a U, an order of the d orbitals can distort a crystal far more than it really does."], "caution": "Some of these results are doubtful; see the notes after them.", "values": {"has_imaginary_modes": true, "most_imaginary_frequency_cm-1": -133, "most_imaginary_at": "q = (0, 1/2, 1/2)", "highest_frequency_cm-1": 551, "optical_frequencies_at_gamma_cm-1": [-120, -56, -24, 6, 24, 24, 39, 51, 57, 59, 75, 88, 112, 118, 141, 145, 178, 202, 225, 238, 248, 266, 405, 434, 451, 473, 516], "highest_longitudinal_frequency_at_gamma_cm-1": 551, "frequencies_at_zone_boundary_cm-1": {"q = (0, 1/2, 1/2)": [-133, -53, -27, 14, 20, 23, 30, 39, 40, 48, 49, 65, 70, 80, 110, 122, 135, 142, 143, 149, 178, 235, 248, 270, 271, 383, 460, 485, 505, 515], "q = (0, 0, 1)": [-125, -51, -36, -27, -16, -12, 17, 25, 42, 47, 57, 58, 69, 71, 95, 118, 123, 146, 148, 178, 188, 235, 263, 267, 277, 431, 434, 461, 473, 512], "q = (1/2, 0, 1/2)": [-93, -52, -25, 4, 21, 34, 35, 39, 50, 55, 68, 69, 72, 82, 111, 123, 133, 136, 156, 160, 218, 227, 238, 257, 294, 381, 439, 471, 503, 544], "q = (1/2, 1/2, 0)": [-50, -50, -33, -13, 16, 28, 36, 40, 43, 47, 58, 60, 67, 80, 105, 118, 127, 134, 160, 229, 230, 231, 248, 285, 290, 415, 426, 448, 491, 508]}, "dispersion_cm-1": {"(ζ, 0, 0)": {"ζ = 0": [-120, -56, -24, 0, 0, 0, 6, 24, 39, 45, 57, 59, 75, 88, 112, 118, 137, 141, 152, 178, 202, 225, 238, 248, 273, 405, 434, 451, 516, 551], "ζ = 1/2*": [-87, -55, -2, 18, 18, 24, 33, 39, 43, 53, 62, 66, 69, 79, 110, 125, 134, 136, 160, 163, 222, 227, 231, 253, 296, 404, 437, 455, 506, 540], "ζ = 1": [-125, -51, -36, -27, -16, -12, 17, 25, 42, 47, 57, 58, 69, 71, 95, 118, 123, 146, 148, 178, 188, 235, 263, 267, 277, 431, 434, 461, 473, 512]}, "(0, ζ, 0)": {"ζ = 0": [-120, -56, -24, 0, 0, 0, 24, 24, 38, 39, 51, 57, 59, 88, 108, 112, 141, 145, 147, 178, 202, 230, 238, 248, 266, 405, 451, 473, 495, 516], "ζ = 1/2*": [-130, -53, -18, -17, 12, 24, 24, 36, 41, 48, 49, 58, 76, 92, 92, 123, 136, 141, 144, 147, 179, 235, 254, 260, 272, 404, 460, 483, 495, 508], "ζ = 7/12*": [-130, -53, -16, -15, 8, 21, 21, 34, 42, 50, 50, 58, 78, 83, 94, 123, 133, 143, 145, 148, 179, 236, 256, 264, 272, 406, 461, 482, 488, 509], "ζ = 1": [-125, -51, -36, -27, -16, -12, 17, 25, 42, 47, 57, 58, 69, 71, 95, 118, 123, 146, 148, 178, 188, 235, 263, 267, 277, 431, 434, 461, 473, 512]}, "(0, 0, ζ)": {"ζ = 0": [-120, -56, -24, 0, 0, 0, 6, 24, 24, 39, 51, 57, 59, 75, 112, 118, 141, 145, 150, 178, 202, 225, 238, 250, 266, 405, 434, 473, 516, 522], "ζ = 1/2*": [-123, -55, -31, -29, 9, 18, 23, 29, 36, 41, 56, 59, 65, 73, 111, 123, 130, 143, 147, 177, 190, 230, 250, 265, 271, 395, 434, 475, 512, 513], "ζ = 1": [-125, -51, -36, -27, -16, -12, 17, 25, 42, 47, 57, 58, 69, 71, 95, 118, 123, 146, 148, 178, 188, 235, 263, 267, 277, 431, 434, 461, 473, 512]}}, "density_of_states": {"bin_width_cm-1": 40, "percent_of_modes": [15, 17, 7, 12, 4, 7, 7, 2, 0, 2, 3, 4, 6, 1], "percent_imaginary": 11.6}, "mean_frequency_cm-1": null, "zero_point_energy_meV_per_atom": null, "vibrational_entropy_J_per_K_mol_atoms": null, "isochoric_heat_capacity_J_per_K_mol_atoms": null}, "structure": {"cell": {"a": 5.97, "b": 7.056, "c": 9.308}, "sites": [["Tl", "2a", 0, 0, 0], ["Tl", "4j", 0.5, 0, 0.2869], ["Ti", "2c", 0.5, 0.5, 0], ["F", "4i", 0, 0, 0.2856], ["F", "8n", 0.2518, 0.3158, 0]], "relaxed_in": "r²SCAN+U (U = 1.4 eV on Ti)", "starting_structure": "a calculated one from the Materials Project"}, "ground_state": {"method": "r²SCAN+U", "program": "our DFT code", "energy_above_hull_meV_per_atom": 51, "magnetic_order": "ferromagnetic", "kind_of_order_is_decided_in_this_method": false}, "notes_on_the_results": {"notes": ["For the interpolation, each force constant, apart from the dipoles' part, which is summed by Ewald's method, is shared among its pair's periodic images, with weights that fall as the seventh power of their distance, and the shares are then adjusted to meet Born and Huang's conditions of rotational invariance and zero stress. That leaves the modes at the superlattice's own wavevectors as they were calculated.", "There are imaginary modes at 5 of the 5 wavevectors that were calculated. The lowest calculated mode is 133i cm⁻¹ at q = (0, 1/2, 1/2). It has 100% of its kinetic energy on F, and moves the atoms mostly along a. F moves furthest. So the crystal would distort at 0 K, unless zero-point motion prevents it. Heat can make such a structure stable, which harmonic phonons can't show.", "The sums over the modes don't count as values, since they need every mode to be real. With every imaginary mode, which is 11.6% of all, taken as a real one of the same size, the sums over the zone give a mean frequency of 168 cm⁻¹, a zero-point energy of 31.2 meV per atom, and at 298 K an entropy of 43.8 and a heat capacity of 22.9 J/(K·mol of atoms). The lowest gap in the spectrum runs from 296 to 381 cm⁻¹.", "The forces are those of its calculated ferromagnetic order at 0 K.", "Its d or f orbitals are ordered, and how its modes split depends on which of their states the search found.", "The dispersion's lines are in the reciprocal axes of the conventional cell, and run from Γ up to the wave that doubles the primitive cell. A point with * is interpolated, which is least sure for the lowest branches, and can make a real mode imaginary, or an imaginary one real. At ζ = 0 the longitudinal modes have their shift for that direction.", "The remaining notes are on the crystal's structure and ground state.", "The crystal's relaxation began in space group Fm-3m with 10 atoms in the primitive cell, and didn't keep that symmetry.", "Another structure of this formula, one from the Materials Project in space group Immm too but with its atoms arranged differently, lies 6 meV per atom below the crystal.", "The magnetic order is undecided, since the lowest states are too close to rank with confidence."]}, "run_times": {"this_property": ["Our DFT code, r²SCAN+U single point (10 atoms, 128 k-points, spin-polarised): 20 s on 4 vCPUs (AMD EPYC).", "Our DFT code, r²SCAN+U single point, 47 runs (spin-polarised): from 25 s (10 atoms, 128 k-points) to 70 s (20 atoms, 64 k-points) on 16 vCPUs (AMD EPYC), summing to 37 min.", "Our DFT code, PBEsol+U single point, 4 runs (10 atoms, spin-polarised): from 5 s (32 k-points, light settings) to 8 s (48 k-points) on 4 vCPUs (AMD EPYC), summing to 27 s.", "Our DFT code, PBEsol+U search for the lowest filling of the orbitals, 2 runs (10 atoms, 16 k-points, spin-polarised, light settings): 4 to 24 s each on 4 vCPUs (AMD EPYC).", "Our DFT code, PBEsol+U relaxation (10 atoms, 48 k-points, spin-polarised, 7 steps): 15 s on 4 vCPUs (AMD EPYC).", "Our DFT code, PBEsol+U relaxation (10 atoms, 192 k-points, spin-polarised, 2 steps): 9 s on 16 vCPUs (AMD EPYC).", "Our DFT code, PBEsol+U single point with band energies, 2 runs (10 atoms, 192 k-points, spin-polarised): 11 s (bands at 68 k-points) and 13 s (bands at 73 k-points) on 16 vCPUs (AMD EPYC).", "Our DFT code, PBEsol+U single point with band energies (10 atoms, 192 k-points, bands at 32 k-points, spin-polarised): 18 s on 4 vCPUs (AMD EPYC).", "Our DFT code, PBEsol+U DFPT permittivity and Born charges with their ground state (10 atoms, 75 k-points, further k-points of its own for the field's response, spin-polarised): 48 s on 16 vCPUs (AMD EPYC).", "phonopy, phonon spectrum and thermal properties from given force constants (10 atoms): 4 s on 4 vCPUs (AMD EPYC).", "phonopy, phonon spectrum and thermal properties from given force constants (10 atoms): 18 s on 1 vCPU (Intel Xeon).", "phonopy, phonon density of states from given force constants (10 atoms): 7 s on 1 vCPU (Intel Xeon).", "phonopy, phonon dispersion from given force constants (10 atoms): 1 s on 1 vCPU (Intel Xeon).", "Together these used 10 vCPU-hours."]}}